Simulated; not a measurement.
{"series": "A free film of a compound in the phase tetragonal (P4₂/nmc) with (001) faces, 6 layers of cations thick, at its crystal's own lattice, bare", "what_changes": "the compound", "about": "These values are gathered from the members' own records, and the series may have further members that aren't given here. A pair of members is compared in the methods that have both. The methods disagree on it if two put it in opposite orders, each by more than any stated margin, and it's otherwise too close to tell if one is within that margin. Signs are counted likewise. A percentage is null where the mean size is within the margin. Agreement between methods doesn't show that they're right.", "quantities": [{"quantity": "the mean surface energy of its two faces, in J/m²", "methods_and_checks": ["Single points, in VASP unless another code is named, on r²SCAN+rVV10 structures that the learned potential PET-MAD searched, at 0 K with static nuclei. One-shot HSE06 is HSE06's energy and levels on r²SCAN+rVV10's orbitals, without self-consistency. r²SCAN+rVV10's bare surface energies, as means over Wulff shapes, against 17 measured on oxides, nearly all by calorimetry on powders: 28% off on average (our mark is 25%), and 7 are too large in size; the changes between them are 79% off (mark 50%), and 37 of 49 go the right way. This missed our marks. The measurements disagree too: monoclinic ZrO2 has 3.45 J/m² by its heat of solution (Radha et al., 2009), and 1.93 by that of adsorbing water (Drazin and Castro, 2015). r²SCAN+rVV10's shifts of the outer atoms, against 18 from diffraction on TiO2, Al2O3, MgO and ZnO: 64% off on average (our mark is 40%), and 12 are too large in size; 16 of 18 have the right sign. This missed our marks. A search with twice the effort, from another seed, found a lower form, by over 0.02 J/m², in 0 of 40 bare films that keep their phase. The largest gain was 0.00 J/m², or 0% of their mean surface energy. The records give the forms so found, but a film with no such start may have missed as much."], "members": [{"member": "HfO2", "note": "A film that we count as having left this phase is 0.19 J/m² lower in r²SCAN+rVV10. Any faces with which it leaves its phase are passed over, so its faces needn't be those that it has at other thicknesses.", "r²SCAN+rVV10": 1.775, "r²SCAN": 1.486, "PBEsol": 1.444, "LDA": 1.748, "one-shot HSE06": 1.333, "HSE06": 1.329}, {"member": "ZrO2", "note": "A film that we count as having left this phase is 0.03 J/m² lower in r²SCAN+rVV10.", "r²SCAN+rVV10": 1.649, "r²SCAN": 1.385, "PBEsol": 1.354, "LDA": 1.664, "one-shot HSE06": 1.269, "HSE06": 1.273}, {"member": "Hf0.5Zr0.5O2", "note": "A film that we count as having left this phase is 0.13 J/m² lower in r²SCAN+rVV10. Any faces with which it leaves its phase are passed over, so its faces needn't be those that it has at other thicknesses.", "r²SCAN+rVV10": 1.702, "r²SCAN": 1.427, "PBEsol": 1.395, "LDA": 1.704, "one-shot HSE06": 1.298, "HSE06": 1.298}], "agreement": {"margin": 0.02, "all methods": {"on_each_member's_sign": {"agree": 3, "disagree": 0}, "on_each_pair's_order": {"agree": 3, "disagree": 0}}, "r²SCAN against r²SCAN+rVV10": {"on_each_member's_sign": {"agree": 3, "disagree": 0}, "on_each_pair's_order": {"agree": 3, "disagree": 0}, "mean_difference": -0.276, "mean_absolute_difference_as_percent_of_the_mean_size": 16.2, "mean_absolute_difference_in_changes_between_members_as_percent_of_their_mean_size": 19.8}, "PBEsol against r²SCAN+rVV10": {"on_each_member's_sign": {"agree": 3, "disagree": 0}, "on_each_pair's_order": {"agree": 3, "disagree": 0}, "mean_difference": -0.311, "mean_absolute_difference_as_percent_of_the_mean_size": 18.2, "mean_absolute_difference_in_changes_between_members_as_percent_of_their_mean_size": 28.6}, "LDA against r²SCAN+rVV10": {"on_each_member's_sign": {"agree": 3, "disagree": 0}, "on_each_pair's_order": {"agree": 3, "disagree": 0}, "mean_difference": -0.00333, "mean_absolute_difference_as_percent_of_the_mean_size": 0.9, "mean_absolute_difference_in_changes_between_members_as_percent_of_their_mean_size": 33.3}, "one-shot HSE06 against r²SCAN+rVV10": {"on_each_member's_sign": {"agree": 3, "disagree": 0}, "on_each_pair's_order": {"agree": 3, "disagree": 0}, "mean_difference": -0.409, "mean_absolute_difference_as_percent_of_the_mean_size": 23.9, "mean_absolute_difference_in_changes_between_members_as_percent_of_their_mean_size": 49.2}, "HSE06 against r²SCAN+rVV10": {"on_each_member's_sign": {"agree": 3, "disagree": 0}, "on_each_pair's_order": {"agree": 3, "disagree": 0}, "mean_difference": -0.409, "mean_absolute_difference_as_percent_of_the_mean_size": 23.9, "mean_absolute_difference_in_changes_between_members_as_percent_of_their_mean_size": 55.6}}}, {"quantity": "the film's energy over the compound's usual crystal, in meV per cation", "methods_and_checks": ["Single points, in VASP unless another code is named, on r²SCAN+rVV10 structures that the learned potential PET-MAD searched, at 0 K with static nuclei. One-shot HSE06 is HSE06's energy and levels on r²SCAN+rVV10's orbitals, without self-consistency. r²SCAN+rVV10's bare surface energies, as means over Wulff shapes, against 17 measured on oxides, nearly all by calorimetry on powders: 28% off on average (our mark is 25%), and 7 are too large in size; the changes between them are 79% off (mark 50%), and 37 of 49 go the right way. This missed our marks. The measurements disagree too: monoclinic ZrO2 has 3.45 J/m² by its heat of solution (Radha et al., 2009), and 1.93 by that of adsorbing water (Drazin and Castro, 2015). r²SCAN+rVV10's shifts of the outer atoms, against 18 from diffraction on TiO2, Al2O3, MgO and ZnO: 64% off on average (our mark is 40%), and 12 are too large in size; 16 of 18 have the right sign. This missed our marks. A search with twice the effort, from another seed, found a lower form, by over 0.02 J/m², in 0 of 40 bare films that keep their phase. The largest gain was 0.00 J/m², or 0% of their mean surface energy. The records give the forms so found, but a film with no such start may have missed as much."], "members": [{"member": "HfO2", "note": "A film that we count as having left this phase is 0.19 J/m² lower in r²SCAN+rVV10. Any faces with which it leaves its phase are passed over, so its faces needn't be those that it has at other thicknesses.", "r²SCAN+rVV10": 597.1, "r²SCAN": 540.4, "PBEsol": 516.6, "LDA": 576.9, "one-shot HSE06": 507.9, "HSE06": 506.2}, {"member": "ZrO2", "note": "A film that we count as having left this phase is 0.03 J/m² lower in r²SCAN+rVV10.", "r²SCAN+rVV10": 504.2, "r²SCAN": 452.0, "PBEsol": 442.6, "LDA": 502.1, "one-shot HSE06": 437.9, "HSE06": 437.6}, {"member": "Hf0.5Zr0.5O2", "note": "A film that we count as having left this phase is 0.13 J/m² lower in r²SCAN+rVV10. Any faces with which it leaves its phase are passed over, so its faces needn't be those that it has at other thicknesses.", "r²SCAN+rVV10": 548.5, "r²SCAN": 494.1, "PBEsol": 478.6, "LDA": 538.8, "one-shot HSE06": 471.6, "HSE06": 470.5}], "agreement": {"margin": 3.0, "all methods": {"on_each_member's_sign": {"agree": 3, "disagree": 0}, "on_each_pair's_order": {"agree": 3, "disagree": 0}}, "r²SCAN against r²SCAN+rVV10": {"on_each_member's_sign": {"agree": 3, "disagree": 0}, "on_each_pair's_order": {"agree": 3, "disagree": 0}, "mean_difference": -54.4, "mean_absolute_difference_as_percent_of_the_mean_size": 9.9, "mean_absolute_difference_in_changes_between_members_as_percent_of_their_mean_size": 4.8}, "PBEsol against r²SCAN+rVV10": {"on_each_member's_sign": {"agree": 3, "disagree": 0}, "on_each_pair's_order": {"agree": 3, "disagree": 0}, "mean_difference": -70.7, "mean_absolute_difference_as_percent_of_the_mean_size": 12.9, "mean_absolute_difference_in_changes_between_members_as_percent_of_their_mean_size": 20.3}, "LDA against r²SCAN+rVV10": {"on_each_member's_sign": {"agree": 3, "disagree": 0}, "on_each_pair's_order": {"agree": 3, "disagree": 0}, "mean_difference": -10.7, "mean_absolute_difference_as_percent_of_the_mean_size": 1.9, "mean_absolute_difference_in_changes_between_members_as_percent_of_their_mean_size": 19.5}, "one-shot HSE06 against r²SCAN+rVV10": {"on_each_member's_sign": {"agree": 3, "disagree": 0}, "on_each_pair's_order": {"agree": 3, "disagree": 0}, "mean_difference": -77.5, "mean_absolute_difference_as_percent_of_the_mean_size": 14.1, "mean_absolute_difference_in_changes_between_members_as_percent_of_their_mean_size": 24.7}, "HSE06 against r²SCAN+rVV10": {"on_each_member's_sign": {"agree": 3, "disagree": 0}, "on_each_pair's_order": {"agree": 3, "disagree": 0}, "mean_difference": -78.5, "mean_absolute_difference_as_percent_of_the_mean_size": 14.3, "mean_absolute_difference_in_changes_between_members_as_percent_of_their_mean_size": 26.2}}}, {"quantity": "the film's gap, in eV", "methods_and_checks": ["Single points, in VASP unless another code is named, on r²SCAN+rVV10 structures that the learned potential PET-MAD searched, at 0 K with static nuclei. One-shot HSE06 is HSE06's energy and levels on r²SCAN+rVV10's orbitals, without self-consistency. The crystals' ionisation energies in HSE06, one-shot or self-consistent, against 9 from photoemission on oxides and GaN: 7% off on average (our mark is 10%), and 3 are too large in size; the changes between them are 71% off (mark 50%), and 24 of 27 go the right way. This missed our marks. A search with twice the effort, from another seed, found a lower form, by over 0.02 J/m², in 0 of 40 bare films that keep their phase. The largest gain was 0.00 J/m², or 0% of their mean surface energy. The records give the forms so found, but a film with no such start may have missed as much. One-shot gaps are wider than self-consistent ones by 10% in TiO2, 32% in CeO2, and within 5% of them in our other compounds that had both."], "members": [{"member": "HfO2", "note": "A film that we count as having left this phase is 0.19 J/m² lower in r²SCAN+rVV10. Any faces with which it leaves its phase are passed over, so its faces needn't be those that it has at other thicknesses.", "r²SCAN+rVV10": 4.23, "one-shot HSE06": 5.5, "HSE06": 5.38}, {"member": "ZrO2", "note": "A film that we count as having left this phase is 0.03 J/m² lower in r²SCAN+rVV10.", "r²SCAN+rVV10": 3.91, "one-shot HSE06": 5.13, "HSE06": 5.01}, {"member": "Hf0.5Zr0.5O2", "note": "A film that we count as having left this phase is 0.13 J/m² lower in r²SCAN+rVV10. Any faces with which it leaves its phase are passed over, so its faces needn't be those that it has at other thicknesses.", "r²SCAN+rVV10": 4.07, "one-shot HSE06": 5.31, "HSE06": 5.19}], "agreement": {"margin": 0.05, "all methods": {"on_each_member's_sign": {"agree": 3, "disagree": 0}, "on_each_pair's_order": {"agree": 3, "disagree": 0}}, "one-shot HSE06 against r²SCAN+rVV10": {"on_each_member's_sign": {"agree": 3, "disagree": 0}, "on_each_pair's_order": {"agree": 3, "disagree": 0}, "mean_difference": 1.24, "mean_absolute_difference_as_percent_of_the_mean_size": 30.5, "mean_absolute_difference_in_changes_between_members_as_percent_of_their_mean_size": 15.6}, "HSE06 against r²SCAN+rVV10": {"on_each_member's_sign": {"agree": 3, "disagree": 0}, "on_each_pair's_order": {"agree": 3, "disagree": 0}, "mean_difference": 1.12, "mean_absolute_difference_as_percent_of_the_mean_size": 27.6, "mean_absolute_difference_in_changes_between_members_as_percent_of_their_mean_size": 15.6}}}, {"quantity": "the crystal's ionisation energy through the film's faces, as their mean, in eV", "methods_and_checks": ["Single points, in VASP unless another code is named, on r²SCAN+rVV10 structures that the learned potential PET-MAD searched, at 0 K with static nuclei. One-shot HSE06 is HSE06's energy and levels on r²SCAN+rVV10's orbitals, without self-consistency. The crystals' ionisation energies in HSE06, one-shot or self-consistent, against 9 from photoemission on oxides and GaN: 7% off on average (our mark is 10%), and 3 are too large in size; the changes between them are 71% off (mark 50%), and 24 of 27 go the right way. This missed our marks. A search with twice the effort, from another seed, found a lower form, by over 0.02 J/m², in 0 of 40 bare films that keep their phase. The largest gain was 0.00 J/m², or 0% of their mean surface energy. The records give the forms so found, but a film with no such start may have missed as much. One-shot gaps are wider than self-consistent ones by 10% in TiO2, 32% in CeO2, and within 5% of them in our other compounds that had both."], "members": [{"member": "HfO2", "note": "A film that we count as having left this phase is 0.19 J/m² lower in r²SCAN+rVV10. Any faces with which it leaves its phase are passed over, so its faces needn't be those that it has at other thicknesses.", "r²SCAN+rVV10": 8.31, "one-shot HSE06": 9.02, "HSE06": 9.04}, {"member": "ZrO2", "note": "A film that we count as having left this phase is 0.03 J/m² lower in r²SCAN+rVV10.", "r²SCAN+rVV10": 8.12, "one-shot HSE06": 8.84, "HSE06": 8.86}, {"member": "Hf0.5Zr0.5O2", "note": "A film that we count as having left this phase is 0.13 J/m² lower in r²SCAN+rVV10. Any faces with which it leaves its phase are passed over, so its faces needn't be those that it has at other thicknesses.", "r²SCAN+rVV10": 8.22, "one-shot HSE06": 8.93, "HSE06": 8.94}], "agreement": {"margin": 0.05, "all methods": {"on_each_member's_sign": {"agree": 3, "disagree": 0}, "on_each_pair's_order": {"agree": 3, "disagree": 0}}, "one-shot HSE06 against r²SCAN+rVV10": {"on_each_member's_sign": {"agree": 3, "disagree": 0}, "on_each_pair's_order": {"agree": 3, "disagree": 0}, "mean_difference": 0.713, "mean_absolute_difference_as_percent_of_the_mean_size": 8.7, "mean_absolute_difference_in_changes_between_members_as_percent_of_their_mean_size": 5.3}, "HSE06 against r²SCAN+rVV10": {"on_each_member's_sign": {"agree": 3, "disagree": 0}, "on_each_pair's_order": {"agree": 3, "disagree": 0}, "mean_difference": 0.73, "mean_absolute_difference_as_percent_of_the_mean_size": 8.9, "mean_absolute_difference_in_changes_between_members_as_percent_of_their_mean_size": 10.5}}}, {"quantity": "the mean surface stress, in N/m", "methods_and_checks": ["Single points, in VASP unless another code is named, on r²SCAN+rVV10 structures that the learned potential PET-MAD searched, at 0 K with static nuclei. One-shot HSE06 is HSE06's energy and levels on r²SCAN+rVV10's orbitals, without self-consistency. It hasn't been checked against measurements. A search with twice the effort, from another seed, found a lower form, by over 0.02 J/m², in 0 of 40 bare films that keep their phase. The largest gain was 0.00 J/m², or 0% of their mean surface energy. The records give the forms so found, but a film with no such start may have missed as much."], "members": [{"member": "HfO2", "note": "A film that we count as having left this phase is 0.19 J/m² lower in r²SCAN+rVV10. Any faces with which it leaves its phase are passed over, so its faces needn't be those that it has at other thicknesses.", "r²SCAN+rVV10": 1.98}, {"member": "ZrO2", "note": "A film that we count as having left this phase is 0.03 J/m² lower in r²SCAN+rVV10.", "r²SCAN+rVV10": 1.94}, {"member": "Hf0.5Zr0.5O2", "note": "A film that we count as having left this phase is 0.13 J/m² lower in r²SCAN+rVV10. Any faces with which it leaves its phase are passed over, so its faces needn't be those that it has at other thicknesses.", "r²SCAN+rVV10": 2.09}]}]}